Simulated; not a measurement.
{"material": "amorphous NbTaO₅ on InP", "family": "amorphous insulators on silicon, germanium and other cubic channels", "design": {"channel": "InP", "host": "Ta", "guest": "Nb", "share": 0.5, "nitrogen": 0}, "what": "one periodic stack of amorphous NbTaO₅ and InP(001), with two interfaces", "formula": "In48Nb19Ta19O107P40", "method": "A stack is periodic, with two abrupt interfaces on InP(001), and has no native oxide, interlayer, hydrogen or fixed charge. Both of the channel's faces end in In. The insulator has just enough extra anions to take the electrons of the faces' cut bonds. The insulator was melted and quenched between the faces by the learned potential PET-MAD, with every mass set to 25 u, under restraints that keep the channel whole, its back bonds free of anions, the anions apart and the film unpolarised. Then r²SCAN relaxed it for up to about eight steps at one k-point, with the channel's inner planes held, and lined up the two sides by the potentials at their atoms. The insulator's edges are medians over 6 cells of the glass alone, which PET-MAD quenched and r²SCAN relaxed. They are from PBE0 with 1/ε∞ of exact exchange, in one snapshot of PET-MAD's zero-point and 300 K vibrations. The channel's edges are HSE06's at r²SCAN's lattice, with the valence edge raised as spin–orbit coupling raises r²SCAN's. The code is our DFT code, but for the channel's lattice and spin–orbit shift and the glass's ε∞, which are VASP's.", "check_against_measurements": {"summary": "This method failed its check, against internal photoemission from one group on 12 channels and photoemission from seven groups on silicon. Between channels, a change in the insulator's conduction edge over the channel's valence edge was 0.68 eV off (root mean square), where 0.5 was allowed and predicting no change gives 0.70. A change of insulator was 0.69 eV off for electrons, against 0.64, and 0.87 for holes, against 0.92. Without silica, both were about twice as far off as predicting no change. Against internal photoemission, the conduction edges of insulators other than silica lay 0.5 eV too low on silicon, on average, and 0.5 eV too high on germanium. Barriers for holes were 0.7 eV too high on average, and Al₂O₃'s and HfO₂'s on silicon 0.9 to 2.3 eV too high. Nine of the alloy channels weren't compared, SiGe among them. The channel's gap, which the barrier for electrons subtracts, is unchecked, as are the density, the permittivity and the bonds.", "properties": {}}, "caveats": ["The potential feels no long-range field, and it sets where the ions near the interface end up, and so the interface's dipole. Melting eight pairs again in r²SCAN moved their mean barriers by up to 0.7 eV, and the standard errors leave that out.", "A stack has a gap if r²SCAN gives it over 0.3 eV at its one k-point. The others are averaged in, and the mean is unsound if they are the majority.", "By our own rule, a cell is partly crystallised if its cations' strongest Bragg peak is over half a perfect crystal's. Glassy ones have 0.15 to 0.4 of it, and some lie between.", "The hybrid's gaps of these glasses can miss those of real films by about 2 eV either way. Silica's is 9.9 eV against a measured 8.9 (Afanas'ev and Stesmans, 2000)."], "this_stack": {"electron_barrier_ev": 1.12, "hole_barrier_ev": 2.637, "r2scan_gap_at_one_k_point_ev": 1.768}, "mean_of_all_stacks": {"electron_barrier_ev": 1.304, "hole_barrier_ev": 2.455, "percent_with_a_gap": 100.0}, "partly_crystallised": false, "strongest_bragg_peak_of_the_cations": 0.221, "mean_atom_of_the_channel_faces": {"bonds_to_insulator_anions": 2.75, "bonds_to_insulator_cations": 0.25, "bonds_along_the_face": 0.0, "share_with_under_four_bonds": 0.0}, "largest_force_left_ev_angstrom": 0.096, "quench_ps": 13.8, "structure_from_learned_potential": {"lattice_angstrom": [[11.81, 0.0, 0.0], [0.0, 11.81, 0.0], [0.0, 0.0, 33.658]], "sites_fractional": [["In", 0.0087, 0.0351, 0.449], ["In", 0.2387, 0.2386, 0.444], ["In", 0.0116, 0.5284, 0.439], ["In", 0.2499, 0.7675, 0.4331], ["In", 0.4976, 0.0131, 0.4247], ["In", 0.7341, 0.2476, 0.4303], ["In", 0.5083, 0.5529, 0.451], ["In", 0.7291, 0.752, 0.4473], ["P", 0.1263, 0.3805, 0.4], ["P", 0.3642, 0.1425, 0.391], ["P", 0.1099, 0.8885, 0.3984], ["P", 0.377, 0.6287, 0.3962], ["P", 0.6111, 0.3916, 0.3951], ["P", 0.8784, 0.1248, 0.3962], ["P", 0.6321, 0.8732, 0.3939], ["P", 0.8729, 0.6427, 0.3971], ["In", 0.0022, 0.2543, 0.3529], ["In", 0.2457, 0.0004, 0.3519], ["In", 0.0005, 0.755, 0.3516], ["In", 0.2513, 0.4975, 0.3526], ["In", 0.5042, 0.2594, 0.3504], ["In", 0.7564, 0.0014, 0.351], ["In", 0.5025, 0.7502, 0.3506], ["In", 0.7521, 0.5027, 0.3534], ["P", 0.125, 0.125, 0.307], ["P", 0.375, 0.375, 0.307], ["P", 0.125, 0.625, 0.307], ["P", 0.375, 0.875, 0.307], ["P", 0.625, 0.125, 0.307], ["P", 0.875, 0.375, 0.307], ["P", 0.625, 0.625, 0.307], ["P", 0.875, 0.875, 0.307], ["In", 0.0, 0.0, 0.2632], ["In", 0.25, 0.25, 0.2632], ["In", 0.0, 0.5, 0.2632], ["In", 0.25, 0.75, 0.2632], ["In", 0.5, 0.0, 0.2632], ["In", 0.75, 0.25, 0.2632], ["In", 0.5, 0.5, 0.2632], ["In", 0.75, 0.75, 0.2632], ["P", 0.125, 0.375, 0.2193], ["P", 0.375, 0.125, 0.2193], ["P", 0.125, 0.875, 0.2193], ["P", 0.375, 0.625, 0.2193], ["P", 0.625, 0.375, 0.2193], ["P", 0.875, 0.125, 0.2193], ["P", 0.625, 0.875, 0.2193], ["P", 0.875, 0.625, 0.2193], ["In", 0.0, 0.25, 0.1754], ["In", 0.25, 0.0, 0.1754], ["In", 0.0, 0.75, 0.1754], ["In", 0.25, 0.5, 0.1754], ["In", 0.5, 0.25, 0.1754], ["In", 0.75, 0.0, 0.1754], ["In", 0.5, 0.75, 0.1754], ["In", 0.75, 0.5, 0.1754], ["P", 0.125, 0.125, 0.1316], ["P", 0.375, 0.375, 0.1316], ["P", 0.125, 0.625, 0.1316], ["P", 0.375, 0.875, 0.1316], ["P", 0.625, 0.125, 0.1316], ["P", 0.875, 0.375, 0.1316], ["P", 0.625, 0.625, 0.1316], ["P", 0.875, 0.875, 0.1316], ["In", 0.002, 0.9985, 0.0846], ["In", 0.253, 0.2482, 0.0882], ["In", 0.9997, 0.5028, 0.0875], ["In", 0.252, 0.7464, 0.0865], ["In", 0.5018, 0.9997, 0.0886], ["In", 0.75, 0.2484, 0.0872], ["In", 0.5039, 0.4965, 0.0859], ["In", 0.7523, 0.7484, 0.0866], ["P", 0.1364, 0.3823, 0.0477], ["P", 0.3881, 0.1308, 0.0454], ["P", 0.1318, 0.8705, 0.0391], ["P", 0.384, 0.6288, 0.0425], ["P", 0.6214, 0.3588, 0.0392], ["P", 0.8722, 0.1275, 0.0408], ["P", 0.6281, 0.8819, 0.0448], ["P", 0.8712, 0.6197, 0.0427], ["In", 0.0071, 0.261, 0.0056], ["In", 0.2741, 0.9992, 0.0026], ["In", 0.9939, 0.7476, 0.9964], ["In", 0.272, 0.4916, 0.9984], ["In", 0.5002, 0.2333, 0.9879], ["In", 0.7466, 0.998, 0.9962], ["In", 0.5149, 0.7583, 0.9971], ["In", 0.7664, 0.4629, 0.9983], ["O", 0.8257, 0.4297, 0.6551], ["O", 0.5423, 0.7329, 0.4765], ["O", 0.1833, 0.898, 0.8563], ["O", 0.1328, 0.1411, 0.9807], ["O", 0.4721, 0.1165, 0.7162], ["O", 0.7849, 0.8025, 0.9054], ["O", 0.8982, 0.0213, 0.5904], ["Ta", 0.0628, 0.9919, 0.8557], ["O", 0.3198, 0.3106, 0.9808], ["Nb", 0.4918, 0.5506, 0.6115], ["O", 0.6897, 0.5798, 0.4614], ["O", 0.0445, 0.8339, 0.651], ["O", 0.9003, 0.6035, 0.952], ["O", 0.2731, 0.1237, 0.6661], ["Ta", 0.8859, 0.8605, 0.798], ["Nb", 0.396, 0.0205, 0.6762], ["Nb", 0.6178, 0.1428, 0.6927], ["O", 0.7649, 0.8191, 0.5856], ["O", 0.1014, 0.534, 0.898], ["O", 0.9781, 0.8423, 0.5648], ["Ta", 0.4506, 0.1013, 0.8336], ["O", 0.5761, 0.0848, 0.9572], ["O", 0.2287, 0.6972, 0.5628], ["O", 0.1639, 0.2818, 0.612], ["O", 0.0707, 0.1434, 0.7151], ["O", 0.6032, 0.6524, 0.5947], ["O", 0.7552, 0.7714, 0.8264], ["O", 0.0555, 0.4947, 0.6311], ["Ta", 0.0627, 0.1331, 0.7708], ["O", 0.7411, 0.5634, 0.7919], ["O", 0.2836, 0.6913, 0.8653], ["O", 0.9226, 0.9052, 0.8586], ["Nb", 0.6865, 0.1292, 0.9065], ["O", 0.6006, 0.9333, 0.8948], ["Nb", 0.0426, 0.9235, 0.6061], ["O", 0.6949, 0.4464, 0.7278], ["O", 0.7568, 0.1294, 0.8541], ["O", 0.6164, 0.6637, 0.8932], ["Nb", 0.0944, 0.4075, 0.5885], ["Ta", 0.2699, 0.5456, 0.8828], ["O", 0.4311, 0.5074, 0.8762], ["O", 0.1918, 0.9111, 0.5891], ["O", 0.5038, 0.3678, 0.9464], ["O", 0.1084, 0.5781, 0.9826], ["O", 0.1375, 0.2723, 0.7829], ["O", 0.1448, 0.6144, 0.4704], ["O", 0.7413, 0.2242, 0.4957], ["O", 0.3603, 0.0124, 0.8754], ["O", 0.0261, 0.0214, 0.9088], ["Nb", 0.7878, 0.4766, 0.4876], ["Ta", 0.9112, 0.9022, 0.9228], ["O", 0.1715, 0.4778, 0.5457], ["O", 0.5261, 0.2247, 0.5364], ["O", 0.7172, 0.2598, 0.9262], ["Ta", 0.0295, 0.4959, 0.9459], ["O", 0.8491, 0.7518, 0.6617], ["O", 0.9525, 0.3724, 0.5709], ["O", 0.5268, 0.9793, 0.4975], ["O", 0.7699, 0.0932, 0.6632], ["O", 0.4799, 0.6205, 0.9601], ["Nb", 0.4477, 0.8422, 0.4961], ["O", 0.7731, 0.9736, 0.7923], ["Nb", 0.6318, 0.125, 0.5097], ["O", 0.9163, 0.389, 0.7306], ["O", 0.3334, 0.0962, 0.947], ["O", 0.3805, 0.6645, 0.6177], ["Ta", 0.7537, 0.6938, 0.6176], ["O", 0.8797, 0.8863, 0.9802], ["O", 0.3028, 0.5145, 0.9364], ["Ta", 0.2369, 0.8806, 0.7522], ["Nb", 0.7474, 0.1337, 0.7965], ["Nb", 0.9726, 0.751, 0.697], ["Nb", 0.2382, 0.6062, 0.5159], ["O", 0.4045, 0.8369, 0.9038], ["O", 0.6822, 0.5073, 0.9415], ["O", 0.0194, 0.7968, 0.9351], ["Nb", 0.5133, 0.5089, 0.9256], ["O", 0.4342, 0.4475, 0.5728], ["O", 0.3317, 0.3035, 0.4932], ["O", 0.5407, 0.0399, 0.6533], ["O", 0.1197, 0.8068, 0.7249], ["O", 0.3726, 0.5345, 0.5015], ["O", 0.5817, 0.1232, 0.8051], ["Nb", 0.3466, 0.8492, 0.8494], ["O", 0.1332, 0.1314, 0.4703], ["O", 0.0477, 0.0777, 0.636], ["O", 0.4224, 0.8398, 0.5548], ["O", 0.6832, 0.6123, 0.6649], ["O", 0.9153, 0.3925, 0.9747], ["O", 0.9255, 0.471, 0.8078], ["O", 0.5046, 0.795, 0.8356], ["Nb", 0.8024, 0.4226, 0.771], ["Ta", 0.839, 0.9081, 0.5377], ["Ta", 0.7567, 0.6526, 0.9309], ["O", 0.3542, 0.2237, 0.8193], ["O", 0.7803, 0.8042, 0.5021], ["O", 0.3772, 0.8973, 0.4479], ["Ta", 0.6596, 0.458, 0.674], ["O", 0.7015, 0.1381, 0.7394], ["O", 0.9639, 0.7192, 0.8118], ["O", 0.6847, 0.7206, 0.9731], ["O", 0.3654, 0.8994, 0.6374], ["O", 0.7944, 0.0306, 0.9346], ["O", 0.9097, 0.1634, 0.7809], ["O", 0.1008, 0.138, 0.8352], ["Ta", 0.9791, 0.428, 0.6814], ["O", 0.6172, 0.2881, 0.6754], ["O", 0.739, 0.3058, 0.7973], ["O", 0.2282, 0.4325, 0.8414], ["O", 0.8958, 0.8133, 0.7424], ["O", 0.8295, 0.5843, 0.8791], ["O", 0.223, 0.2408, 0.8898], ["O", 0.5558, 0.4148, 0.4883], ["O", 0.9637, 0.264, 0.6533], ["O", 0.1213, 0.3515, 0.689], ["O", 0.6068, 0.128, 0.4515], ["O", 0.3022, 0.7525, 0.4934], ["Ta", 0.8601, 0.6055, 0.8269], ["O", 0.3552, 0.9105, 0.7161], ["Ta", 0.793, 0.4118, 0.5911], ["O", 0.3981, 0.9707, 0.8083], ["Nb", 0.8725, 0.1419, 0.6274], ["O", 0.9163, 0.5546, 0.4942], ["O", 0.988, 0.5934, 0.6988], ["O", 0.497, 0.4885, 0.6627], ["Ta", 0.6362, 0.7982, 0.8651], ["O", 0.9269, 0.9802, 0.4994], ["O", 0.524, 0.1341, 0.8847], ["O", 0.6459, 0.4356, 0.6121], ["Nb", 0.4531, 0.984, 0.9238], ["Nb", 0.2129, 0.2783, 0.8343], ["O", 0.1934, 0.0259, 0.7669], ["Ta", 0.3211, 0.8044, 0.5941], ["O", 0.0087, 0.9698, 0.796], ["Nb", 0.448, 0.3623, 0.5223], ["O", 0.1116, 0.351, 0.9494], ["O", 0.7878, 0.2466, 0.5987], ["O", 0.281, 0.7938, 0.7945], ["O", 0.8465, 0.3844, 0.4491], ["Ta", 0.2262, 0.2278, 0.9473], ["O", 0.8343, 0.5766, 0.5946], ["O", 0.718, 0.0216, 0.5391], ["Ta", 0.1276, 0.2016, 0.6644], ["O", 0.7404, 0.4281, 0.5394], ["O", 0.4216, 0.9074, 0.9744]]}, "structure_after_r2scan": {"lattice_angstrom": [[11.81, 0.0, 0.0], [0.0, 11.81, 0.0], [0.0, 0.0, 33.658]], "sites_fractional": [["In", 0.0134, 0.0303, 0.449], ["In", 0.2366, 0.2385, 0.4434], ["In", 0.9931, 0.511, 0.4412], ["In", 0.256, 0.7718, 0.4305], ["In", 0.5024, 0.0114, 0.4247], ["In", 0.74, 0.2483, 0.4227], ["In", 0.5, 0.5632, 0.4541], ["In", 0.7339, 0.7434, 0.4486], ["P", 0.124, 0.3797, 0.4001], ["P", 0.367, 0.1415, 0.3921], ["P", 0.1096, 0.888, 0.3978], ["P", 0.3774, 0.6267, 0.396], ["P", 0.6062, 0.3918, 0.3946], ["P", 0.8835, 0.1174, 0.3948], ["P", 0.6338, 0.8682, 0.3951], ["P", 0.8729, 0.6406, 0.3978], ["In", 0.0033, 0.2537, 0.3525], ["In", 0.2472, 0.0014, 0.3519], ["In", 0.9989, 0.7527, 0.3518], ["In", 0.249, 0.496, 0.3526], ["In", 0.5038, 0.2584, 0.3499], ["In", 0.7539, 0.9978, 0.3509], ["In", 0.5031, 0.75, 0.3506], ["In", 0.7501, 0.5019, 0.3538], ["P", 0.125, 0.125, 0.307], ["P", 0.375, 0.375, 0.307], ["P", 0.125, 0.625, 0.307], ["P", 0.375, 0.875, 0.307], ["P", 0.625, 0.125, 0.307], ["P", 0.875, 0.375, 0.307], ["P", 0.625, 0.625, 0.307], ["P", 0.875, 0.875, 0.307], ["In", 0.0, 0.0, 0.2632], ["In", 0.25, 0.25, 0.2632], ["In", 0.0, 0.5, 0.2632], ["In", 0.25, 0.75, 0.2632], ["In", 0.5, 0.0, 0.2632], ["In", 0.75, 0.25, 0.2632], ["In", 0.5, 0.5, 0.2632], ["In", 0.75, 0.75, 0.2632], ["P", 0.125, 0.375, 0.2193], ["P", 0.375, 0.125, 0.2193], ["P", 0.125, 0.875, 0.2193], ["P", 0.375, 0.625, 0.2193], ["P", 0.625, 0.375, 0.2193], ["P", 0.875, 0.125, 0.2193], ["P", 0.625, 0.875, 0.2193], ["P", 0.875, 0.625, 0.2193], ["In", 0.0, 0.25, 0.1754], ["In", 0.25, 0.0, 0.1754], ["In", 0.0, 0.75, 0.1754], ["In", 0.25, 0.5, 0.1754], ["In", 0.5, 0.25, 0.1754], ["In", 0.75, 0.0, 0.1754], ["In", 0.5, 0.75, 0.1754], ["In", 0.75, 0.5, 0.1754], ["P", 0.125, 0.125, 0.1316], ["P", 0.375, 0.375, 0.1316], ["P", 0.125, 0.625, 0.1316], ["P", 0.375, 0.875, 0.1316], ["P", 0.625, 0.125, 0.1316], ["P", 0.875, 0.375, 0.1316], ["P", 0.625, 0.625, 0.1316], ["P", 0.875, 0.875, 0.1316], ["In", 0.0014, 0.9968, 0.0857], ["In", 0.2545, 0.2468, 0.0881], ["In", 0.0001, 0.5023, 0.0875], ["In", 0.251, 0.7465, 0.0872], ["In", 0.5012, 0.9999, 0.0884], ["In", 0.7461, 0.2509, 0.0874], ["In", 0.5025, 0.4953, 0.0862], ["In", 0.7514, 0.7486, 0.0866], ["P", 0.1338, 0.3773, 0.047], ["P", 0.3822, 0.1242, 0.0438], ["P", 0.1235, 0.8636, 0.0397], ["P", 0.3756, 0.6214, 0.0432], ["P", 0.6132, 0.3552, 0.0386], ["P", 0.8684, 0.1244, 0.0428], ["P", 0.6235, 0.8783, 0.0439], ["P", 0.8674, 0.616, 0.0426], ["In", 0.001, 0.2547, 0.0066], ["In", 0.2555, 0.9966, 0.0035], ["In", 0.9881, 0.7409, 0.996], ["In", 0.2615, 0.4876, 0.9972], ["In", 0.4887, 0.2298, 0.9868], ["In", 0.7505, 0.9926, 0.9985], ["In", 0.5079, 0.746, 0.9997], ["In", 0.7585, 0.4625, 0.999], ["O", 0.8228, 0.4348, 0.6558], ["O", 0.5362, 0.7385, 0.4789], ["O", 0.1722, 0.8954, 0.8582], ["O", 0.1197, 0.13, 0.9821], ["O", 0.4593, 0.1302, 0.7117], ["O", 0.7669, 0.7941, 0.9057], ["O", 0.8963, 0.026, 0.5879], ["Ta", 0.0484, 0.9848, 0.8557], ["O", 0.3079, 0.2925, 0.9769], ["Nb", 0.4891, 0.554, 0.6105], ["O", 0.6814, 0.5745, 0.4606], ["O", 0.0467, 0.8355, 0.6514], ["O", 0.8842, 0.5872, 0.951], ["O", 0.2592, 0.118, 0.6675], ["Ta", 0.8753, 0.849, 0.7986], ["Nb", 0.3863, 0.0156, 0.6764], ["Nb", 0.6072, 0.1445, 0.6896], ["O", 0.7588, 0.8284, 0.5872], ["O", 0.0892, 0.5187, 0.8977], ["O", 0.9706, 0.8401, 0.5663], ["Ta", 0.4349, 0.0891, 0.829], ["O", 0.5434, 0.0813, 0.9507], ["O", 0.2115, 0.7081, 0.5617], ["O", 0.1573, 0.2802, 0.6143], ["O", 0.0537, 0.1391, 0.7154], ["O", 0.5991, 0.6599, 0.5963], ["O", 0.7411, 0.7621, 0.8265], ["O", 0.0584, 0.4944, 0.6344], ["Ta", 0.0464, 0.1248, 0.7706], ["O", 0.7222, 0.5493, 0.7924], ["O", 0.2634, 0.6814, 0.8651], ["O", 0.9096, 0.8921, 0.8583], ["Nb", 0.6626, 0.1161, 0.9037], ["O", 0.5821, 0.9263, 0.8948], ["Nb", 0.0359, 0.9255, 0.6063], ["O", 0.6831, 0.4406, 0.7276], ["O", 0.7384, 0.1089, 0.8509], ["O", 0.5994, 0.6577, 0.8934], ["Nb", 0.0955, 0.4106, 0.591], ["Ta", 0.2561, 0.5352, 0.8819], ["O", 0.417, 0.5025, 0.875], ["O", 0.1828, 0.9202, 0.5882], ["O", 0.4908, 0.3611, 0.945], ["O", 0.0964, 0.5683, 0.9813], ["O", 0.1192, 0.2654, 0.7828], ["O", 0.1282, 0.5932, 0.4761], ["O", 0.7286, 0.2616, 0.4925], ["O", 0.3631, 0.9972, 0.8724], ["O", 0.0066, 0.0142, 0.9086], ["Nb", 0.7624, 0.4494, 0.4849], ["Ta", 0.8942, 0.8944, 0.9223], ["O", 0.1845, 0.4822, 0.5524], ["O", 0.5219, 0.2256, 0.5325], ["O", 0.6989, 0.2446, 0.9237], ["Ta", 0.0152, 0.4843, 0.9456], ["O", 0.8522, 0.7533, 0.6626], ["O", 0.9519, 0.3873, 0.5716], ["O", 0.5227, 0.9883, 0.4967], ["O", 0.7602, 0.0947, 0.659], ["O", 0.4684, 0.6127, 0.9609], ["Nb", 0.4426, 0.8509, 0.4964], ["O", 0.7613, 0.9574, 0.7883], ["Nb", 0.6351, 0.1383, 0.5055], ["O", 0.9042, 0.3881, 0.7316], ["O", 0.3036, 0.0689, 0.944], ["O", 0.3736, 0.6658, 0.6139], ["Ta", 0.7503, 0.7018, 0.619], ["O", 0.8762, 0.8815, 0.9806], ["O", 0.2942, 0.505, 0.9357], ["Ta", 0.2395, 0.8795, 0.7554], ["Nb", 0.7293, 0.1161, 0.794], ["Nb", 0.9765, 0.7507, 0.6976], ["Nb", 0.2317, 0.6084, 0.516], ["O", 0.3871, 0.8198, 0.9039], ["O", 0.6663, 0.4993, 0.9408], ["O", 0.9998, 0.7849, 0.9339], ["Nb", 0.4968, 0.5027, 0.9251], ["O", 0.4358, 0.4465, 0.5726], ["O", 0.3258, 0.3079, 0.4926], ["O", 0.5331, 0.0282, 0.6542], ["O", 0.1246, 0.8088, 0.7257], ["O", 0.3692, 0.5359, 0.5017], ["O", 0.5643, 0.0897, 0.7982], ["Nb", 0.3312, 0.8364, 0.8481], ["O", 0.1327, 0.1315, 0.4707], ["O", 0.0336, 0.0789, 0.6372], ["O", 0.409, 0.847, 0.5542], ["O", 0.6831, 0.6176, 0.6666], ["O", 0.9041, 0.3828, 0.9765], ["O", 0.9048, 0.4552, 0.8096], ["O", 0.491, 0.7937, 0.8349], ["Nb", 0.7848, 0.4091, 0.7711], ["Ta", 0.8378, 0.9121, 0.5377], ["Ta", 0.7417, 0.6421, 0.9308], ["O", 0.3395, 0.2134, 0.8155], ["O", 0.7744, 0.8085, 0.5033], ["O", 0.3733, 0.9021, 0.448], ["Ta", 0.6555, 0.4627, 0.6733], ["O", 0.6901, 0.1289, 0.7358], ["O", 0.9472, 0.7034, 0.8107], ["O", 0.678, 0.7068, 0.9752], ["O", 0.3485, 0.8988, 0.6379], ["O", 0.7728, 0.0172, 0.9349], ["O", 0.8919, 0.1495, 0.7803], ["O", 0.0862, 0.1304, 0.8353], ["Ta", 0.9734, 0.428, 0.6832], ["O", 0.6149, 0.2903, 0.6721], ["O", 0.7183, 0.289, 0.7952], ["O", 0.2181, 0.4227, 0.84], ["O", 0.8971, 0.8077, 0.7426], ["O", 0.8124, 0.5741, 0.879], ["O", 0.2124, 0.2311, 0.888], ["O", 0.5525, 0.4177, 0.4881], ["O", 0.9552, 0.2669, 0.654], ["O", 0.1128, 0.3469, 0.6917], ["O", 0.6239, 0.1229, 0.449], ["O", 0.2962, 0.7504, 0.4918], ["Ta", 0.8417, 0.5927, 0.8267], ["O", 0.357, 0.911, 0.7184], ["Ta", 0.7929, 0.4215, 0.5908], ["O", 0.3625, 0.9583, 0.8039], ["Nb", 0.8661, 0.1463, 0.6256], ["O", 0.8887, 0.5296, 0.495], ["O", 0.9886, 0.5926, 0.7005], ["O", 0.4931, 0.4974, 0.6622], ["Ta", 0.622, 0.7917, 0.8654], ["O", 0.9332, 0.9748, 0.5], ["O", 0.5188, 0.1435, 0.8733], ["O", 0.6441, 0.4451, 0.6127], ["Nb", 0.4309, 0.964, 0.9265], ["Nb", 0.2002, 0.2693, 0.8326], ["O", 0.1767, 0.0207, 0.7665], ["Ta", 0.308, 0.8056, 0.5927], ["O", 0.9961, 0.9607, 0.7973], ["Nb", 0.442, 0.3657, 0.5215], ["O", 0.0952, 0.3359, 0.9486], ["O", 0.7876, 0.2556, 0.597], ["O", 0.2666, 0.7758, 0.7959], ["O", 0.849, 0.3829, 0.4428], ["Ta", 0.209, 0.2137, 0.9455], ["O", 0.8314, 0.5872, 0.5953], ["O", 0.7256, 0.0387, 0.5341], ["Ta", 0.1179, 0.1993, 0.6656], ["O", 0.7294, 0.4347, 0.5416], ["O", 0.4067, 0.8916, 0.9762]]}, "definitions": "The barrier for holes is the channel's valence edge less the insulator's, and that for electrons is the insulator's conduction edge less the channel's. By our own rule, the glass's valence edge passes over one filled level for every 20 anions, which in oxides usually puts it 0.2 to 0.7 eV under the highest, and with nitrogen can put it further. Its conduction edge passes over up to as many empty levels that are spread over fewer than ten atoms.", "run_times": ["r²SCAN and HSE06 on the channel's crystal in our DFT code (8 atoms): 28 s on 16 vCPUs (AMD EPYC).", "melt, quench and vibrations of the glass with PET-MAD, 6 runs (98 atoms): 1,525 to 1,622 s each on 4 vCPUs (AMD EPYC).", "r²SCAN relaxation of the glass in our DFT code, 6 runs (98 atoms): 204 to 607 s each on 16 vCPUs (AMD EPYC, Intel Xeon).", "levels of the glass in our DFT code, once with HSE06 and twice with dielectric-dependent PBE0, 6 runs (98 atoms): 235 to 574 s each on 16 vCPUs (AMD EPYC, Intel Xeon).", "melt and quench of the insulator on the channel with PET-MAD, 10 runs (233 atoms): 702 to 1,533 s each on 16 vCPUs (AMD EPYC, Intel Xeon).", "r²SCAN relaxation of the stack in our DFT code, 10 runs (233 atoms): 238 to 518 s each on 16 vCPUs (AMD EPYC, Intel Xeon)."]}